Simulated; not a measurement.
{"formula": "Y3Pt4Ga2", "space_group": "C2/m", "property": "plasma frequency and Fermi velocity", "method": {"name": "r²SCAN", "program": "The DFT code and BoltzTraP2 26.3.1", "known_error": "In our tests on 28 metals, its plasma frequencies missed the measured ones by 13% in the median and were mostly too high, most of all in the magnets Fe and FeSn, at 1.7 and 2.6 times the measured."}, "notes": ["BoltzTraP2 interpolated the bands from 7082 irreducible k-points. The sums over the Fermi surface are at 300 K, without spin–orbit coupling. The plasma frequency is Drude's, unscreened. All electrons are taken to have one mean free path λ, which isn't calculated. Correlations that make electrons heavier are left out."], "values": {"plasma_frequency_eV": 3.95, "rms_fermi_velocity_1e5_m_per_s": 4.97, "resistivity_times_mean_free_path_1e-16_ohm_m2": 16.8, "lowest_plasma_frequency_eV": 2.82, "highest_plasma_frequency_eV": 5.22, "resistivity_times_mean_free_path_along_best_axis_1e-16_ohm_m2": 10.6, "resistivity_times_mean_free_path_along_worst_axis_1e-16_ohm_m2": 29.4}, "structure": {"cell": {"a": 10.015, "b": 4.246, "c": 8.666, "beta": 97.33}, "sites": [["Y", "2a", 0, 0, 0], ["Y", "4i", 0.3804, 0, 0.6161], ["Pt", "4i", 0.0901, 0, 0.632], ["Pt", "4i", 0.2883, 0, 0.9097], ["Ga", "4i", 0.319, 0, 0.213]], "relaxed_in": "r²SCAN", "starting_structure": "a calculated one from the Alexandria database"}, "ground_state": {"method": "r²SCAN", "program": "dft", "energy_above_hull_meV_per_atom": 77, "magnetic_order": "none"}, "notes_on_the_results": {"notes": ["The plasma frequency is 5.22 eV along b, 3.40 at 2° from c and 2.82 at 2° from the normal to the bc plane, with a root mean square of 3.95. On their own k-mesh, these sums have 0.49 states per eV and atom at the Fermi level.", "The resistivity times λ is 10.6 × 10⁻¹⁶ Ω m² along b, 20.3 at 2° from c and 29.4 at 2° from the normal to the bc plane, with a harmonic mean of 16.8.", "The remaining notes are on the crystal's structure and ground state.", "Another structure of this formula, one from Alexandria in space group C2/m too but with its atoms arranged differently, lies 50 meV per atom below the crystal."]}, "run_times": {"this_property": ["r²SCAN single point with band energies, 15 runs (9 atoms, 288 k-points): from 9 s (bands at 124 k-points) to 69 s (bands at 1,181 k-points) on 16 vCPUs, summing to 6.2 min.", "BoltzTraP2, band interpolation and Boltzmann transport, 4 runs (9 atoms, 7 bands): from 3 s (124 irreducible k-points) to 25 s (2,393 irreducible k-points) on 4 vCPUs (Intel Xeon), summing to 38 s.", "BoltzTraP2, band interpolation and Boltzmann transport (9 atoms, 7 bands, 7,082 irreducible k-points): 2.0 min on 32 vCPUs (Intel Xeon).", "Together these used 2.8 vCPU-hours."]}}